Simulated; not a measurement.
{"formula": "Fe4Co3Rh", "space_group": "P4/mmm", "property": "magnetic ground state among collinear orders", "method": {"name": "r²SCAN", "program": "dft", "known_error": "On metals of V to Ni other than oxides and halides in our tests, it told rightly whether a magnet has a net moment or is an antiferromagnet in 82 of 96, made strong magnets' net moments 14% too large on average, and gave moments to 13 of 22 that have no magnetic order. Its competing phases and elements may have used any of our builds. Put on one zero, their energies agreed within 0.13 meV per atom in nine of ten, but about one magnetic run in fifty ended in another state."}, "notes": ["The moments are spins alone, and a site's is that within a sphere whose radius is about 0.4 of its atom's shortest bond.", "A label such as Co1 counts that element's sites, in the structure's order.", "Moments that are too large can reverse the polarisation's sign, as they do in iron.", "r²SCAN puts the magnetic metals Cr, Fe and Co too low in energy beside many of their compounds, so one that has been made can seem unstable, most of all where that element is among its competing phases.", "In our tests r²SCAN made most magnetic metals' net moments too large, a few by over half. A weak moment can be several times too large, and even a large one may not be real."], "caution": "Some of these results are doubtful; see the notes after them.", "values": {"magnetic_order": "ferromagnetic", "kind_of_order_is_decided_in_this_method": true, "net_moment_μB_per_formula_unit": 18.88, "magnetisation_T": 2.3, "site_moments_μB": {"Fe": 3.18, "Co1": 1.97, "Co2": 1.99, "Co3": 1.98, "Rh": 1.02}, "spin_polarisation_at_fermi_level_percent": -41, "list_of_orders": [{"order": "parallel spins", "energy_meV_per_magnetic_atom": 0}, {"order": "spins opposed in none of the Co1–Fe pairs at 2.47 Å, none of the Co3–Fe pairs at 2.47 Å, all of the Co2–Fe pairs at 2.52 Å and none of the Fe–Fe pairs at 2.80 Å", "energy_meV_per_magnetic_atom": 216}, {"order": "spins opposed in half of the Co1–Fe pairs at 2.47 Å, half of the Co3–Fe pairs at 2.47 Å, half of the Co2–Fe pairs at 2.52 Å and all of the Fe–Fe pairs at 2.80 Å (1.3 to 1.6 μB on Co)", "energy_meV_per_magnetic_atom": 340}, {"order": "spins opposed in all of the Co1–Fe pairs at 2.47 Å, none of the Co3–Fe pairs at 2.47 Å, all of the Co2–Fe pairs at 2.52 Å and none of the Fe–Fe pairs at 2.80 Å", "energy_meV_per_magnetic_atom": 442}]}, "structure": {"cell": {"a": 4.069, "c": 5.786}, "sites": [["Fe", "4i", 0, 0.5, 0.2417], ["Co", "1a", 0, 0, 0], ["Co", "1b", 0, 0, 0.5], ["Co", "1c", 0.5, 0.5, 0], ["Rh", "1d", 0.5, 0.5, 0.5]], "relaxed_in": "r²SCAN", "starting_structure": "a calculated one from the Alexandria database"}, "ground_state": {"method": "r²SCAN", "program": "dft", "energy_above_hull_meV_per_atom": 20}, "notes_on_the_results": {"notes": ["By their coarse meshes of k-points, the list's energies can be several meV off.", "The polarisation is averaged over about 0.1 eV, and is negative since it favours the minority spin.", "This is the lowest state found from 20 collinear starts. The list's distances and energies, per Fe or Co atom, are from rougher runs with fewer k-points, on the structure relaxed from parallel spins. The list leaves out further states, from +349 up.", "The ground state leaves out spin–orbit coupling, which is strong on Rh, and can change or remove the moments, and with them the order and any gap."]}}